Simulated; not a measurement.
{"formula": "Sc6Zr2Ti", "space_group": "P4_2/mnm", "property": "altermagnetism and spin splitting", "method": {"name": "r²SCAN", "program": "The DFT code and BoltzTraP2 26.3.1", "known_error": "Its classing of a given order agreed with a second analysis for all 137 antiferromagnets in our tests, and r²SCAN overstated the largest splitting by 40% in the one metal that we set against photoemission (Yang et al., arXiv:2405.12575)."}, "notes": ["The remaining notes are on the crystal's structure and ground state.", "r²SCAN can give a metal moments that are too large, or that the real one lacks, and can choose the wrong order."], "values": {"is_altermagnet": true, "largest_spin_moment_within_a_sphere_μB": 1.05, "wave_type": "d", "mean_splitting_in_the_top_1_eV_of_filled_states_eV": 0.022, "mean_splitting_in_the_bottom_1_eV_of_empty_states_eV": 0.024, "largest_splitting_in_those_filled_states_eV": 0.2, "largest_spin_polarisation_of_a_current_percent": 24, "is_clearly_below_other_sorts_of_order": null, "best_other_order_less_best_altermagnet_meV_per_magnetic_atom": 7.4}, "structure": {"cell": {"a": 9.7, "c": 4.524}, "sites": [["Sc", "4f", 0.3393, 0.3393, 0], ["Sc", "8i", -0.002, 0.6764, 0], ["Zr", "4g", 0.3411, 0.6589, 0], ["Ti", "2a", 0, 0, 0]], "relaxed_in": "r²SCAN", "starting_structure": "a calculated one from the Alexandria database"}, "ground_state": {"method": "r²SCAN", "program": "dft", "energy_above_hull_meV_per_atom": 88, "magnetic_order": "antiferromagnetic"}, "notes_on_the_results": {"notes": ["In the calculated order, spins are parallel out to 4.52 Å, and opposed in all of the Ti–Ti pairs at 7.22 Å and in none at 9.05 Å. The real crystal's pattern can be another.", "It is an altermagnet, of d-wave type. No translation or inversion takes one spin's atoms to the other's, but a fourfold screw rotation does. So the two spins' bands are split, with a sign that changes across two surfaces through Γ. Of the orders that were searched, the best that isn't an altermagnet lies 7.4 meV per Ti higher. An order that alternates from cell to cell is no altermagnet. For each of the 5 distinct ways to double the cell, the one that is most like this order was also run, with no atom moved from this order's own relaxed structure. The lowest of those, which alternates across the (110) planes, lies 9.6 meV per Ti higher. The energy that is given for the best other order counts the lowest of the doubled cells too.", "The splittings leave out spin–orbit coupling, and are between each band and the same band of the other spin at its k-point. A mean splitting is over a mesh of 251 k-points that is skewed to keep off the planes where symmetry allows no splitting. The largest splitting found in the top 1 eV of the filled states is 0.20 eV, between −0.27 and −0.07 eV from the Fermi level, at a point near k = (0.3, 0.25, 0.02). Bands are paired in order of energy, which understates a splitting where they cross. By BoltzTraP2, at 300 K and with one relaxation time for both spins, a current is polarised by up to 24%, one way along [1 1 0] and the other way along [1 −1 0]. Here k is in the reciprocal axes of the conventional cell."]}, "run_times": {"this_property": ["r²SCAN single point with band energies (18 atoms, 275 k-points, bands at 125 k-points, spin-polarised): 1.9 min on 16 vCPUs (Intel Xeon).", "BoltzTraP2, band interpolation and Boltzmann transport for one spin (18 atoms, 25 bands, 99 irreducible k-points): 4 s on 16 vCPUs (Intel Xeon).", "r²SCAN single point, 9 runs (spin-polarised): from 68 s to 7.1 min (both of those: 36 atoms, 48 k-points) on 16 vCPUs (Intel Xeon), summing to 31 min.", "Together these used 8.8 vCPU-hours."]}}